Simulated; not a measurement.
{"formula": "K3Hg4F12", "space_group": "Im-3", "property": "electric field gradients and quadrupole couplings", "method": {"name": "r²SCAN", "program": "dft", "known_error": "These runs use's own PAW data, which differ from the ground state's."}, "notes": ["The gradients are for atoms at rest. Vzz is the tensor's principal value of largest size. A coupling is the size of eQVzz/h, for the isotope's tabulated quadrupole moment Q (Stone, IAEA, INDC(NDS)-0833, 2021).", "Spin–orbit coupling is left out, which can move the gradients at and beside Hg. In our tests it moved some heavy elements' by next to nothing, and Bi's in Bi₂Se₃ by over half.", "We haven't compared a gradient at Hg with measurement, so the known error doesn't cover it."], "caution": "Some of these results are doubtful; see the notes after them.", "values": {"sites": {"K": {"Vzz_1e21_V_per_m2": -2.12, "asymmetry": 0.62, "isotope": "39K", "quadrupole_coupling_size_MHz": 3.1, "highest_NQR_line_MHz": 1.64}, "Hg": {"Vzz_1e21_V_per_m2": 8.49, "asymmetry": 0.0, "Vzz_axis": "along ⟨111⟩", "isotope": "201Hg", "quadrupole_coupling_size_MHz": 79.4, "highest_NQR_line_MHz": 39.7}, "F": {"Vzz_1e21_V_per_m2": 14.5, "asymmetry": 0.06}}}, "structure": {"cell": {"a": 8.811}, "sites": [["K", "6b", 0, 0.5, 0.5], ["Hg", "8c", 0.25, 0.25, 0.25], ["F", "24g", 0, 0.231, 0.2975]], "relaxed_in": "r²SCAN", "starting_structure": "a calculated one from the Alexandria database"}, "ground_state": {"method": "r²SCAN", "program": "dft", "energy_above_hull_meV_per_atom": 17, "magnetic_order": "none"}, "notes_on_the_results": {"notes": ["Among the atoms of Hg, Vzz lies along 4 different directions.", "At K and F, a coarser mesh of k-points may change the gradient by up to a quarter, or by 0.04 × 10²¹ V/m² where it is small.", "The remaining notes are on the crystal's structure and ground state.", "By the formula's charges, there are holes on its Hg or its anions, which r²SCAN may spread too far. So the real crystal may have moments or a gap, as most other salts with such holes do in our calculations."]}, "run_times": {"this_property": ["r²SCAN single point with electric field gradients (19 atoms, 500 k-points): 66 s on 4 vCPUs (Intel Xeon).", "r²SCAN single point with electric field gradients on a coarser k-mesh as a check (19 atoms, 256 k-points): 20 s on 4 vCPUs (Intel Xeon).", "Together these used 5.7 vCPU-minutes."]}}